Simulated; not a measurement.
{"formula": "BiS2", "space_group": "C2/m", "property": "point defect", "of": {"defect": "O on S's site", "site": ["S", "4i", 0.1565, 0, 0.8409]}, "method": {"name": "r²SCAN+rVV10 supercell at one k-point, searched from several starting structures in PBEsol, corrected for its size, and set against HSE06's band edges", "program": "VASP 6.6.1, with our DFT code for the band edges and the permittivity, and pydefect 0.10.1 for the correction", "known_error": "This sort of defect wasn't checked systematically, but donors' levels deeper than 0.1 eV were 0.4 eV from measured ones on average, and anion vacancies' 0.6 eV; formation energies were 0.5 eV off for Schottky and Frenkel pairs, nearly all in halides, and a like calculation of neutral oxygen vacancies was 0.8 eV off."}, "notes": ["Charges from +4 to −2 were calculated, in a supercell of 48 atoms whose images lie 10.0 Å apart. There, at one mean-value k-point, away from Γ, VASP relaxed 25 defect structures with PBEsol, and then, with r²SCAN+rVV10, the best at each charge that the defect held. A relaxation stops, often at its first step in the second functional, once it is predicted to gain under 4 meV more in the first or 8 meV in the second, and that gain is counted. One that runs out of steps may have up to 50 meV left. The size correction (after Kumagai and Oba) uses a static permittivity of 18 to 112 by axis. Of three sites it is on the one that is lowest at a charge of 0, by 0.38 and 0.53 eV in PBEsol. Its other charges were started only there, and on another site its levels may differ. Of the four sites that S has, only three were calculated.", "O₂ is taken as no richer than at 1000 K and 1 bar, and all else is at 0 K.", "The remaining notes are on the crystal's structure and ground state.", "Without spin–orbit coupling, the gap in r²SCAN+rVV10 of a compound of Pb, Bi or Po can be far wider than the real one, as it is in PbTe and Bi₂Te₃.", "With spin–orbit coupling a gap in r²SCAN+rVV10 is usually too narrow, so it needn't be nearer the real one than the gap without."], "caution": "Some of these results are doubtful; see the notes after them.", "structure": {"cell": {"a": 15.835, "b": 4.021, "c": 11.403, "beta": 127.46}, "sites": [["Bi", "4i", 0.1053, 0, 0.3844], ["Bi", "4i", 0.203, 0, 0.1047], ["S", "4i", 0.1565, 0, 0.8409], ["S", "4i", 0.2866, 0, 0.6509], ["S", "4i", 0.4229, 0, 0.4653], ["S", "4i", 0.4642, 0, 0.052]], "relaxed_in": "r²SCAN+rVV10", "starting_structure": "a calculated one from the Materials Project"}, "values": {"host_band_gap_eV": 1.69, "stable_charges": [4, 0], "transition_levels": [{"charges": "+4/0", "above_valence_band_eV": 0.17, "below_conduction_band_eV": 1.53}], "formation_energy_with_fermi_level_at_valence_band_top_eV": {"+4": 0.2, "+3": 0.82, "+2": 0.79, "0": 0.86}, "formation_energy_with_fermi_level_in_mid_gap_eV": 0.86, "growth_for_these_energies": {"favours_the_defect": "most", "chemical_potentials_from_elements_at_0_K_eV": {"O": -1.97, "S": 0.0}, "in_equilibrium_with": ["the phases into which the crystal would decompose, in its place", "elemental S", "solid Bi₂S₃ from the Materials Project", "solid Bi₂O(SO₄)₂"]}}, "ground_state": {"method": "r²SCAN+rVV10", "program": "our DFT code", "energy_above_hull_meV_per_atom": 11, "magnetic_order": "none"}, "notes_on_the_results": {"notes": ["Aligned by the mean electrostatic potential, HSE06's valence-band top lies 0.27 eV below r²SCAN+rVV10's, and its conduction-band bottom 0.13 eV above r²SCAN+rVV10's, whose gap is 1.30 eV with the supercell's settings. These values leave out spin–orbit coupling, which narrows the ground state's gap by 0.40 eV. Unless it is said below, a deep level stays put while those edges move, so its depth changes by that edge's shift.", "The level (+4/0) takes more than one electron at once (negative U), and there the charge +3 lies 0.46 eV higher, +2 lies 0.26 eV higher and +1 lies 1.41 eV higher.", "At a charge of 0, it has 3 Bi at 2.21 to 2.34 Å, where S had 3 Bi at 2.63 to 2.78 Å, and lies 0.6 Å off the site. At a charge of +4, it has 1 S at 1.52 Å and 1 Bi at 2.80 Å, where S had 3 Bi at 2.63 to 2.78 Å (of which 2 Bi are now 4.23 to 5.23 Å away), and lies 2.4 Å off the site, and 2 Bi atoms have moved 0.6 to 0.8 Å off their sites.", "At a charge of +2 it or the atoms near it can rearrange, but the best such structure that was found misses being stable by 0.26 eV where it comes nearest: it has 1 S at 1.60 Å and 1 Bi at 2.41 Å, where S had 3 Bi at 2.63 to 2.78 Å (of which 2 Bi are now 4.08 to 5.04 Å away), and lies 2.3 Å off the site.", "These energies put the crystal 11 meV per atom above its competing phases of other formulas, which is within the functional's error, so it is taken as level with them, which narrows the chemical potentials' range or fixes them.", "At a charge of +4 the defect can capture an electron from the conduction-band bottom, which frees 1.07 eV. Its luminescence isn't settled, since with the atoms held the charge of +3 didn't stay on the defect, so these numbers are only for information. The atoms then move, by 13.1 amu^½ Å in mass-weighted distance, and give 1.15 eV to phonons, which is more than that, so it gives off no light. Of that relaxation, 0.08 eV is the correction for the cell's size, mostly for the ions' polarisation beyond it. The motion and its forces are only those within the cell. By the forces that set off that motion, the phonons' mean energy is 10 meV, and so the Huang–Rhys factor is 112. The two states' parabolas cross 0.00 eV up, which is the classical barrier to capture without light. Any error in HSE06's gap passes into these energies. This capture is at the level (+4/+3), 0.62 eV above the valence-band top and 1.07 eV below the conduction-band bottom. That isn't among the levels above, since the state at a charge of +3 misses being stable by 0.46 eV where it comes nearest. In that state, with one unpaired electron and 56% of the atoms' spin on one S and one O, it has 1 S at 1.55 Å and 1 Bi at 2.57 Å, where S had 3 Bi at 2.63 to 2.78 Å (of which 2 Bi are now 4.10 to 5.10 Å away), and lies 2.3 Å off the site.", "That near the valence-band top, and at so high a charge, (+4/0) may not lie in the gap at all, given the error of the correction for the cell's size.", "With the Fermi level at the valence-band top, the formation energy is 2.11 eV at a charge of +1. By these runs that charge is never stable.", "The level (+4/0) lies inside r²SCAN's own valence band, and would leave the gap if it moved with that edge to HSE06's. At a charge of +4 it has moved so far that it is really an interstitial beside a vacancy. An electron that might trap itself beside it wasn't sought. Only the nearest neighbours are listed, so longer bonds may be left out."]}, "run_times": {"this_property": ["Our DFT code, r²SCAN single point, 2 runs (12 atoms): 6 s (40 k-points) and 11 s (135 k-points) on 4 vCPUs.", "Our DFT code, r²SCAN single point with band energies, 3 runs (12 atoms, 40 k-points): from 6 s (bands at 63 k-points) to 8 s (bands at 87 k-points) on 16 vCPUs (AMD EPYC), summing to 21 s.", "Our DFT code, r²SCAN single point with band energies, 2 runs (12 atoms): 9 s (81 k-points, bands at 4 k-points) and 11 s (40 k-points, bands at 26 k-points) on 4 vCPUs (AMD EPYC).", "Our DFT code, HSE06 single point with band energies (12 atoms, 81 k-points, bands at 8 k-points): 4.2 min on 16 vCPUs (AMD EPYC).", "Our DFT code, r²SCAN DFPT Γ-point phonons, permittivity and Born charges with their ground state (12 atoms, 60 k-points, further k-points of its own for the field's response): 75 s on 16 vCPUs (AMD EPYC).", "Our DFT code, r²SCAN DFPT Γ-point phonons with their ground state (12 atoms, 240 k-points): 70 s on 16 vCPUs (AMD EPYC).", "pydefect, finite-size charge corrections, 43 runs: 2 to 6 s each on 4 vCPUs, summing to 2.1 min.", "Its runs, timed or not, include those on the perfect crystal, and any on an element, but not those behind its hull of competing phases."]}}